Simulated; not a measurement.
{"formula": "Bi2S3", "space_group": "C2/m", "property": "Seebeck coefficient against doping and temperature", "of": {"carriers": "electrons"}, "method": {"name": "Boltzmann equation at a constant relaxation time, on r²SCAN's bands with spin–orbit coupling and without rVV10", "program": "The DFT code and BoltzTraP2 26.3.1", "known_error": "In our tests on 18 doped crystals with gaps under 1 eV in r²SCAN, it missed 76 measured coefficients by 24 μV/K in the median, and nine in ten by under 100. Our checks add no k-points between the lines that a note describes, so a value can occasionally be off by several times what they show, above all where many bands cross near an edge, as in a supercell."}, "notes": ["The undoped values hang on the gap, and the coefficient above all on the assumption that electrons and holes have the same relaxation time. At 300 K they hold only for a perfect crystal, since a real one's defects can outnumber so few carriers.", "Each mass is that of one parabolic band with as many electrons and the same conductivity or Seebeck coefficient. Those are of the electrons alone, and count the undoped crystal's own among them.", "The values without an axis are for grains of all orientations side by side. In so low a symmetry the axes are the conductivity's principal ones, which are found anew at each doping and temperature.", "While one sign of carrier conducts, the coefficient depends on how the relaxation time changes with energy, and not on its length. The second set of values has scattering in proportion to the density of states, which in doped crystals missed measurements by more, nearly always falling short, and sometimes had the wrong sign.", "The highest power factor is sought among the dopings of 10¹⁷ to 10²¹ per cm³ that give the coefficient the carriers' own sign, and leave the Fermi level within 0.5 eV of the gap.", "Doping only moves the Fermi level in the static crystal's bands, which is crude at 10²¹ per cm³. Phonon drag and polarons are left out, and whether the crystal can be so doped or so heated isn't calculated.", "The remaining notes are on the crystal's structure and ground state.", "The ground state's two gaps alone don't show whether spin–orbit coupling has inverted the bands.", "Without spin–orbit coupling, the gap in r²SCAN+rVV10 of a compound of Pb, Bi or Po can be far wider than the real one, as it is in PbTe and Bi₂Te₃.", "With spin–orbit coupling a gap in r²SCAN+rVV10 is usually too narrow, unless the bands are inverted, so it needn't be nearer the real one than the gap without."], "caution": "Some of these results are doubtful; see the notes after them.", "values": {"net_doping_per_cm3": [1e+18, 1e+19, 1e+20, 1e+21], "seebeck_coefficient_microvolt_per_K": {"300 K": [-342, -163, -57, null], "600 K": [-318, -254, -104, null], "900 K": [-167, -238, -146, null]}, "seebeck_coefficient_with_scattering_by_density_of_states_microvolt_per_K": {"300 K": [-283, -107, -17, null], "600 K": [-329, -183, -42, null], "900 K": [-242, -209, -71, null]}, "seebeck_coefficient_by_axis_microvolt_per_K": {"best conducting": {"300 K": [-345, -166, -62, null], "600 K": [-407, -262, -108, null], "900 K": [-319, -290, -145, null]}, "second": {"300 K": [-340, -160, -53, null], "600 K": [-292, -250, -108, null], "900 K": [-115, -222, -162, null]}, "third": {"300 K": [-327, -146, -13, null], "600 K": [30, -203, -48, null], "900 K": [240, 48, -85, null]}}, "conductivity_over_relaxation_time_1e18_per_ohm_m_s": {"300 K": [0.11, 1.0, 7.7, null], "600 K": [0.14, 0.89, 7.1, null], "900 K": [0.65, 1.0, 6.2, null]}, "conductivity_over_relaxation_time_by_axis_1e18_per_ohm_m_s": {"best conducting": {"300 K": [0.21, 2.0, 16, null], "600 K": [0.27, 1.8, 15, null], "900 K": [1.1, 2.0, 13, null]}, "second": {"300 K": [0.079, 0.74, 5.2, null], "600 K": [0.11, 0.63, 4.9, null], "900 K": [0.5, 0.75, 4.5, null]}, "third": {"300 K": [0.037, 0.33, 1.5, null], "600 K": [0.061, 0.24, 1.2, null], "900 K": [0.35, 0.33, 1.0, null]}}, "undoped_seebeck_coefficient_microvolt_per_K": {"300 K": -352, "600 K": -201, "900 K": -150}, "undoped_seebeck_coefficient_with_scattering_by_density_of_states_microvolt_per_K": {"300 K": -668, "600 K": -351, "900 K": -244}, "undoped_seebeck_coefficient_by_axis_microvolt_per_K": {"best conducting": {"300 K": -669, "600 K": -420, "900 K": -320}, "second": {"300 K": 312, "600 K": -148, "900 K": -93}, "third": {"300 K": -372, "600 K": 266, "900 K": 260}}, "undoped_conductivity_over_relaxation_time_1e18_per_ohm_m_s": {"300 K": 0.00073, "600 K": 0.097, "900 K": 0.62}, "undoped_conductivity_over_relaxation_time_by_axis_1e18_per_ohm_m_s": {"best conducting": {"300 K": 0.0011, "600 K": 0.15, "900 K": 1.0}, "second": {"300 K": 0.00055, "600 K": 0.073, "900 K": 0.49}, "third": {"300 K": 0.00053, "600 K": 0.064, "900 K": 0.36}}, "undoped_carriers_of_each_sign_per_cm3": {"300 K": 5100000000000000.0, "600 K": 8.1e+17, "900 K": 6.3e+18}, "fermi_level_above_the_conduction_band_bottom_eV": {"300 K": [-0.03, 0.04, 0.2, null], "600 K": [-0.12, -0.01, 0.18, null], "900 K": [-0.11, -0.06, 0.14, null]}, "conductivity_mass_in_electron_masses": {"300 K": [0.26, 0.28, 0.37, null], "600 K": [0.31, 0.32, 0.4, null], "900 K": [0.38, 0.38, 0.46, null]}, "seebeck_mass_in_electron_masses": {"300 K": [0.31, 0.32, 0.41, null], "600 K": [0.35, 0.36, 0.41, null], "900 K": [0.39, 0.39, 0.43, null]}, "highest_power_factor_over_relaxation_time_1e10_W_per_m_K2_s": {"300 K": 2.8, "600 K": 8.1, "900 K": 13}, "doping_at_that_power_factor_per_cm3": {"300 K": 2e+19, "600 K": 6e+19, "900 K": 1e+20}, "seebeck_coefficient_at_that_power_factor_microvolt_per_K": {"300 K": -123, "600 K": -136, "900 K": -146}, "gap_of_these_bands_eV": 0.4}, "structure": {"cell": {"a": 17.387, "b": 4.026, "c": 11.217, "beta": 95.25}, "sites": [["Bi", "4i", 0.1507, 0, 0.467], ["Bi", "4i", 0.1637, 0, 0.0784], ["Bi", "4i", 0.4804, 0, 0.202], ["S", "2a", 0, 0, 0], ["S", "4i", 0.0321, 0, 0.6459], ["S", "4i", 0.2947, 0, 0.3913], ["S", "4i", 0.3234, 0, 0.0865], ["S", "4i", 0.3633, 0, 0.7447]], "relaxed_in": "r²SCAN+rVV10", "starting_structure": "a calculated one from the Alexandria database"}, "ground_state": {"method": "r²SCAN+rVV10", "program": "dft", "energy_above_hull_meV_per_atom": 32, "magnetic_order": "none"}, "notes_on_the_results": {"notes": ["The undoped crystal's own electrons and holes change the coefficient by 10 μV/K or more up to 10¹⁸ per cm³ at 600 K and up to 10¹⁹ at 900 K, and the second set's often at heavier doping and lower temperature too. Those values hang on the gap, and on giving electrons and holes the same relaxation time. r²SCAN usually makes a gap too narrow. HSE06 gives these bands a gap of 0.62 eV.", "The bands have a gap of 0.40 eV, against a gap of 0.92 eV without spin–orbit coupling.", "Within 0.3 eV of their bottom, the conduction bands have minima at the zone-boundary point k = (1, 0, 0) (one valley). Here k is in the reciprocal axes of the conventional cell. Valleys with a barrier of under 15 meV between them count as one. Where two bands cross, the interpolation can make the crossing look like a valley.", "The sums count the calculated bands' states within 1.2 eV of the band edges, with BoltzTraP2's limit on the Fermi function's argument (fd._FD_XMAX) set to 60. For the second set, our script finds the mean squared velocity at each energy in bins of 0.005 meV, on up to eight randomly shifted k-meshes.", "BoltzTraP2 interpolated the bands from 1,246 k-points that symmetry leaves distinct, and misses further points near the edges by about 1 meV. The crystal's lattice planes lie up to 11.2 Å apart, so each k-point near a band edge was put on a line of 16 across the zone, at right angles to those planes. As a check, the sums were repeated with lines of half as many, and with a Fourier series that is smoother from one line to the next, each time with other random shifts. That changes the given tables of Seebeck coefficients and conductivities by 1% or less, with a coefficient's size taken as at least 86 μV/K and at most 500.", "A null Seebeck coefficient at one doping is where the Fermi level would lie over 0.5 eV beyond the gap, which wasn't calculated.", "The remaining notes are on the crystal's structure and ground state.", "The crystal lies 32 meV per atom above another structure of this formula, a measured one (COD 9003474) in space group Pnma."]}, "run_times": {"this_property": ["r²SCAN single point (15 atoms, 24 k-points): 10 s on 4 vCPUs (AMD EPYC).", "r²SCAN single point (15 atoms, 108 k-points): 7 s on 16 vCPUs (AMD EPYC).", "r²SCAN single point with band energies (15 atoms, 24 k-points, bands at 63 k-points): 10 s on 16 vCPUs (AMD EPYC).", "r²SCAN single point with band energies (15 atoms, 24 k-points, bands at 10 k-points): 13 s on 4 vCPUs (AMD EPYC).", "r²SCAN+SOC single point with band energies, 4 runs (15 atoms, 24 k-points): from 12 s (bands at 5 k-points) to 63 s (bands at 132 k-points) on 16 vCPUs (AMD EPYC), summing to 2.4 min.", "r²SCAN+SOC single point with band energies, 5 runs (15 atoms, 24 k-points): from 2.2 min to 4.1 min (both of those: bands at 201 k-points) on 16 vCPUs (Intel Xeon), summing to 15 min.", "BoltzTraP2, band interpolation and Boltzmann transport, 3 runs (15 atoms, 11 bands): from 56 s to 71 s (both of those: 1,246 irreducible k-points) on 4 vCPUs (Intel Xeon), summing to 3.2 min.", "BoltzTraP2, band interpolation and search for valleys (15 atoms, 11 bands, 246 irreducible k-points): 11 s on 4 vCPUs (AMD EPYC).", "Together these used 4.9 vCPU-hours."]}}